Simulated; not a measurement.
{"formula": "CaGeO3", "space_group": "Pnma", "property": "the elastic constants, and the bulk, shear and Young's moduli", "method": {"name": "small strains, starting from the crystal as relaxed in AM05", "program": "VASP 6.6.1", "run_in": "AM05", "as_run": ["VASP strained the relaxed crystal, in AM05."], "in_general": "The cell is strained slightly along each independent direction, its atoms are relaxed, and the elastic constants are read from the stresses, in the ground state's own method and magnetic order. The moduli are Hill's means for a dense polycrystal at 0 K. They say how a perfect crystal gives at first, and nothing of when it yields or breaks. Our DFT code, VASP or ABINIT gives the forces and stresses, and our own scripts fit the constants to them. Outside our DFT code they also relax the atoms, and they correct VASP's stress for its cutoff."}, "notes": ["VASP strained the relaxed crystal, in AM05."], "structure": {"cell": {"a": 5.304, "b": 7.454, "c": 5.261}, "sites": [["Ca", "4c", 0.0403, 0.25, 0.4913], ["Ge", "4a", 0, 0, 0], ["O", "4c", 0.485, 0.25, 0.5732], ["O", "8d", 0.2123, 0.5382, 0.711]], "relaxed_in": "AM05", "starting_structure": "a calculated one from the Materials Project"}, "values": {"bulk_modulus_in_GPa": 180, "shear_modulus_in_GPa": 106, "Young's_modulus_in_GPa": 266}, "notes_on_the_results": {"notes": ["Elastic constants in GPa (atoms relaxed under strains of about 1%, x along a and y in the plane of a and b): C₁₁ = 306, C₁₂ = 114, C₁₃ = 106, C₂₂ = 308, C₂₃ = 128, C₃₃ = 313, C₄₄ = 118, C₅₅ = 89.8, C₆₆ = 137.", "A polycrystal, by Hill's mean: bulk modulus 180 GPa, shear modulus 106 GPa, Young's modulus 266 GPa, Poisson's ratio 0.25."]}, "run_times": {"this_calculation": ["The learned potential PET-OMat, finite-difference Hessian to precondition DFT's relaxation, 7 runs (20 atoms): 8 to 14 s each on 4 vCPUs, summing to 64 s.", "VASP, AM05 relaxation in a fixed cell for the elastic constants, 7 runs (20 atoms, 96 k-points): from 1.8 min (2 steps) to 4.8 min (3 steps) on 32 vCPUs, summing to 22 min.", "Together these used 12 vCPU-hours."]}}